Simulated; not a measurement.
{"formula": "Sn2SeS", "space_group": "R-3m", "property": "band gap", "method": {"name": "HSE06, without phonons or spin–orbit coupling, but for the values that name the coupling", "program": "dft", "known_error": "In our tests HSE06 closed several narrow gaps, of up to 0.3 eV, and an optical one of 0.75 eV. A zero can also be false where the real crystal has a lower symmetry."}, "notes": ["The calculation keeps the crystal's symmetry, so it could miss a gap that needs orbitals or charges to order, or atoms to pair.", "The change that spin–orbit coupling makes to the gap is from HSE06 made self-consistent with it.", "A gap that the coupling opens usually lies between inverted bands.", "The remaining notes are on the crystal's structure and ground state.", "The ground state's two gaps alone don't show whether spin–orbit coupling has inverted the bands."], "caution": "The crystal's structure or ground state is in some doubt; see the notes after the results.", "values": {"band_gap_eV": 0.0, "band_gap_with_spin_orbit_eV": 0.18}, "structure": {"cell": {"a": 4.163, "c": 20.379}, "sites": [["Sn", "6c", 0, 0, 0.2467], ["Se", "3a", 0, 0, 0], ["S", "3b", 0, 0, 0.5]], "relaxed_in": "r²SCAN+rVV10", "starting_structure": "a calculated one from the Alexandria database"}, "ground_state": {"method": "r²SCAN+rVV10", "program": "dft", "energy_above_hull_meV_per_atom": 72, "band_gap_eV": 0.0, "band_gap_with_spin_orbit_eV": 0.17, "magnetic_order": "none"}, "notes_on_the_results": {"notes": ["The bands touch, cross or nearly do, so any gap is under 0.05 eV.", "The band edges aren't followed once the gap has closed, so how far the bands overlap or have crossed is unknown.", "The remaining notes are on the crystal's structure and ground state.", "Another structure of this formula, one from the Materials Project in space group Pmc2_1, lies 67 meV per atom below the crystal.", "The ground state's bands, in r²SCAN+rVV10, touch or overlap only slightly, and that functional can close a real gap."]}, "run_times": {"this_property": ["HSE06 single point with band energies, 4 runs (4 atoms, 196 k-points): from 19 s (bands at 7 k-points) to 21 s (bands at 8 k-points) on 16 vCPUs (AMD EPYC), summing to 81 s.", "HSE06+SOC single point with band energies, 5 runs (4 atoms, 196 k-points): from 2.1 min (bands at 3 k-points) to 2.6 min (bands at 15 k-points) on 16 vCPUs (AMD EPYC), summing to 12 min.", "Together these used 3.6 vCPU-hours."]}}